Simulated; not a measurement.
{"formula": "GdYFe2O6", "space_group": "Pmc2_1", "property": "relaxed structure and formation energy", "method": {"name": "r²SCAN+U (U = 2.5 eV on Fe)", "program": "dft", "known_error": "On oxides and halides with a U in our tests, it missed measured formation enthalpies by 0.03 eV per atom and volumes by 1% on average. Its competing phases and elements may have used any of our builds. Put on one zero, their energies agreed within 0.13 meV per atom in nine of ten, but about one magnetic run in fifty ended in another state."}, "notes": ["A learned potential took the relaxation's first steps, and DFT finished it. No distortion of lower symmetry was looked for, except any that an order of spins or orbitals brings, so the crystal may be unstable against one.", "The hull is built from a list of measured and predicted phases of these elements, in the same method. Most of those were relaxed by a learned potential and then loosely by DFT, which in a few left the potential's cell as it was.", "The energies of the metals with a U, and of O₂, F₂ and Cl₂, each have a shift that is fitted to measured formation enthalpies.", "A label such as O1 counts that element's sites, in the structure's order.", "Our list of phases has no other structure of this formula, so none was compared.", "The relaxed crystal is itself among the listed phases, one from the Materials Project.", "In our tests on oxides, the gap in r²SCAN with a U missed measured ones by 0.5 eV on average, and was about as often too wide as too narrow.", "r²SCAN+U can choose the wrong magnetic order, or give one to a crystal that really has none."], "caution": "Some of these results are doubtful; see the notes after them.", "structure": {"cell": {"a": 7.656, "b": 5.315, "c": 5.612}, "sites": [["Gd", "2a", 0, 0.2324, 0], ["Y", "2b", 0.5, 0.2679, 0.1332], ["Fe", "4c", 0.252, 0.2493, 0.5657], ["O", "2a", 0, 0.3539, 0.5997], ["O", "2b", 0.5, 0.1375, 0.5241], ["O", "4c", 0.197, 0.056, 0.2619], ["O", "4c", 0.3087, 0.4449, 0.8682]], "relaxed_in": "r²SCAN+U (U = 2.5 eV on Fe)", "before_relaxation": {"source": "a calculated one from the Materials Project", "space_group": "Pmc2_1", "cell": {"a": 7.758, "b": 5.38, "c": 5.658}, "sites": [["Gd", "2a", 0, 0.2325, 0], ["Y", "2b", 0.5, 0.2668, 0.1296], ["Fe", "4c", 0.2516, 0.25, 0.5638], ["O", "2a", 0, 0.3583, 0.6018], ["O", "2b", 0.5, 0.1348, 0.5196], ["O", "4c", 0.1949, 0.0562, 0.2597], ["O", "4c", 0.31, 0.4441, 0.8674]]}}, "values": {"formation_energy_eV_per_atom": -2.842, "energy_above_hull_meV_per_atom": 1, "band_gap_eV": 2.69, "gap_is_direct": true, "least_direct_gap_eV": 2.69, "density_g_per_cm3": 6.6, "volume_Å3_per_atom": 11.42, "magnetic_order": "antiferromagnetic", "kind_of_order_is_decided_in_this_method": false, "net_moment_μB_per_formula_unit": 0.0, "dimensions_of_bonding": 3, "is_polar": true, "nearest_neighbours_Å": {"Fe–O": 2.0, "Y–O": 2.24, "Gd–O": 2.27}, "neighbours": {"Gd": "8 O at 2.27 to 2.72 Å [1 more O at 3.17 Å]", "Y": "8 O at 2.24 to 2.68 Å [1 more O at 3.22 Å]", "Fe": "6 O at 2.00 to 2.04 Å [FeO₆ octahedron]", "O1": "2 Fe at 2.02 Å (146° apart) and 2 Gd at 2.27 and 2.34 Å", "O2": "2 Fe at 2.00 Å (143° apart) and 2 Y at 2.24 and 2.30 Å", "O3": "2 Fe at 2.01 and 2.03 Å (146° apart), 2 Gd at 2.31 and 2.53 Å and 1 Y at 2.68 Å", "O4": "2 Fe at 2.01 and 2.04 Å (146° apart), 2 Y at 2.29 and 2.49 Å and 1 Gd at 2.72 Å"}, "shortest_distances_of_other_pairs_Å": {"Y–Fe": 3.08, "Gd–Fe": 3.11, "Y–Y": 3.74, "Gd–Gd": 3.74, "Fe–Fe": 3.8, "Gd–Y": 3.9}, "lowest_mixture_of_other_formulas": [{"formula": "GdFeO3", "space_group": "Pnma", "share_of_atoms": 0.5, "formation_energy_eV_per_atom": -2.815, "structure_is_from": "the Materials Project"}, {"formula": "YFeO3", "space_group": "Pnma", "share_of_atoms": 0.5, "formation_energy_eV_per_atom": -2.871, "structure_is_from": "the Materials Project"}], "energy_above_that_mixture_meV_per_atom": 1}, "notes_on_the_results": {"notes": ["Through its 8 O, Gd shares faces with 2 Fe, edges with 2 Gd, 2 Y and 4 Fe, and corners with 2 Gd, 4 Y and 2 Fe. Through its 8 O, Y shares faces with 2 Fe, edges with 2 Gd, 2 Y and 4 Fe, and corners with 4 Gd, 2 Y and 2 Fe. Through its 6 O, Fe shares faces with 1 Gd and 1 Y, edges with 2 Gd and 2 Y, and corners with 1 Gd, 1 Y and 6 Fe (Fe–O–Fe 143 to 146°).", "The formation energy is relative to ferromagnetic hcp Gd, hcp Y (ferromagnetic in r²SCAN, unlike the real metal; the moments lower that metal by about 40 meV per Y atom), Fe's fitted energy and O₂'s fitted energy.", "The magnetic order is undecided, since the lowest states are too close to rank with confidence.", "Occupations of the d shells' natural orbitals, out of 1 for each spin, with U = 2.5 eV on Fe: Fe, majority 1.00 × 3, 0.99 × 2 and minority 0.28, 0.27, 0.10, 0.09 × 2.", "The band gap is direct, at the zone-boundary point k = (0.5, 0.5, 0). Here k is in the reciprocal axes of the conventional cell."]}, "run_times": {"relaxation_and_ground_state": ["r²SCAN+U single point, 16 runs (spin-polarised): from 28 s (20 atoms, 36 k-points, light settings) to 57 s (40 atoms, 18 k-points, light settings) on 4 vCPUs (Intel Xeon), summing to 11 min.", "r²SCAN+U single point, 20 runs (spin-polarised): from 12 s (40 atoms, 24 k-points, light settings) to 67 s (20 atoms, 160 k-points) on 16 vCPUs, summing to 8.6 min.", "r²SCAN+U relaxation, 3 runs (20 atoms, 36 k-points, spin-polarised, 5 steps): 18 to 33 s each on 16 vCPUs (Intel Xeon), summing to 80 s.", "r²SCAN+U single point with band energies, 2 runs (20 atoms, 160 k-points, spin-polarised): 64 s (bands at 7 k-points) and 2.8 min (bands at 155 k-points) on 16 vCPUs (Intel Xeon).", "Together these used 4.4 vCPU-hours."]}}